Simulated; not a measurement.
{"reaction": "HfCl3(Me-amd) → HfCl3 + Me-amd", "what": "Loss of Me-amd from trichloro(N,N'-dimethylacetamidinato)hafnium as a radical, in the gas", "ligands": {"Me-amd": "N,N'-dimethylacetamidinato"}, "about": "Each species is calculated as one uncharged molecule in vacuum, in its lowest form found, whatever its form in a real solid, liquid or vapour. Molecules are chosen to fill series, and some have never been made.", "series": ["Loss of Me-amd from MCl3(Me-amd) as a radical, in the gas", "Loss of X from HfCl3X as a radical, in the gas"], "method": {"program": "The DFT code, in Gaussian basis sets, with all electrons and scalar relativity (X2C).", "structures": "Shapes, conformers and spins were searched with the learned potential OrbMol-v2. The lowest few of each spin were then relaxed in PBE0-D3(BJ), which also gave the harmonic vibrations. That used x2c-TZVPPall on C and H, and the energies' basis on other atoms.", "energies": "Single points on those structures, each with a search for lower electronic states, in x2c-TZVPPall (quadruple zeta from K on) with added diffuse functions, and with no counterpoise correction. Open shells are unrestricted, and so is a singlet where that lowers it. Each species has the spin that is lowest in ωB97M-V, which is the main method. ωB97M(2) is a double hybrid. Its second-order term can fail badly for a partly filled d shell, above all in the first row.", "CCSD(T)": "On restricted Hartree–Fock orbitals, in x2c-TZVPPall, plus MP2's change on going to x2c-QZVPPall with added diffuse functions. Hf to Hg instead have cc-pwCVTZ-PP and cc-pwCVQZ-PP, with core potentials. The valence is correlated, with any shells just under it, and the rest is frozen. It isn't extrapolated to a complete basis. Where CCSD(T)'s reference wasn't Hartree–Fock's lowest determinant, both runs of MP2 kept that reference, by maximum overlap. ", "thermal_terms": "An ideal gas at 1 bar, of rigid rotors with PBE0-D3(BJ)'s unscaled harmonic vibrations. The entropy of modes under about 100 cm⁻¹ is damped by Grimme's formula. Only one conformer counts, so entropies and free energies of floppy molecules are rough. All the methods share these terms, and the spin–orbit shift.", "charges_and_bond_orders": "Intrinsic charges and spin populations come from the DFT code's own form of intrinsic atomic orbitals, and bond orders are Wiberg–Mayer indices in similar orbitals.", "spin_orbit_coupling": "Its shift is that of self-consistent two-component PBE0, in a triple-zeta basis with spin–orbit core potentials on heavy atoms. A light degenerate radical has its first-order lowering instead, and a free F, Cl or Br atom has its hydride's shift plus that lowering (an atom's from the DFT code's built-in PBE atom)."}, "check_against_measurements": "This reaction counts as unchecked, as the check had too few cases like it. On 30 measured transition metals' bond enthalpies (nearly all to F, Cl or methyl, and none of them to Zr or Hf), ωB97M-V is off by a mean of 18 kJ/mol (4.8%), and passes the marks that were set beforehand.", "check_of_the_search": "Of 139 random reactions that were searched again, with 2.5 times the effort and other random starts, 0 of 263 species and 2 of 32 saddles came out over 4 kJ/mol lower. The largest fall in a barrier was 41 kJ/mol (13%). The reaction enthalpies moved by a mean of 0.1 kJ/mol (0.04%). That leaves out 1 whose repeat hadn't ended.", "doubts": ["Some of these results are doubtful; see the notes after them."], "products_less_reactants": {"enthalpy_at_298_K_kJ_per_mol": {"ωB97M-V": 491.6, "PBE0-D3(BJ)": 477.2, "r²SCAN-D4": 466.0, "ωB97M(2)": 503.3, "CCSD(T)": 500.3}, "agreement": "The 5 values agree on its sign. They span 37 kJ/mol, or 8% of ωB97M-V's.", "its_parts_kJ_per_mol": {"ωB97M-V electronic energy": 504.8, "spin–orbit shift": -0.7, "PBE0-D3(BJ) zero-point energy": -11.4, "heating to 298 K": -1.0}, "PBE0-D3(BJ)_entropy_at_298_K_J_per_mol_K": 171, "ωB97M-V_Gibbs_energy_at_1_bar_kJ_per_mol": {"298 K": 441, "500 K": 404, "700 K": 368}, "D3(BJ)_dispersion's_part_of_PBE0's_value_kJ_per_mol": 20.3}, "the_broken_bond_in_PBE0-D3(BJ)": {"ligand": "Me-amd", "binds": "by 2 of its 2 possible donor atoms", "distances_Å": {"Hf–N": [2.149, 2.191]}, "sum_of_those_bonds'_orders": 1.15, "ligand's_intrinsic_charge_e": -0.19, "ligand's_Bader_charge_e": -0.54, "electronic_energy_to_part_the_unrelaxed_fragments_kJ_per_mol": 566, "their_relaxation_afterwards_kJ_per_mol": {"the rest": -47, "the ligand": -30}}, "ceilings_on_the_rate": {"method": "A rough ceiling, as no path was searched: the equilibrium constant, times the rate at which the two products would rejoin if every collision of hard spheres 5 Å across did so, and at most kT/h. A barrier to rejoining, a change of spin or the need to line up makes the real rate lower, perhaps by powers of ten. It's the forward rate alone, in the high-pressure limit, so a small molecule at a reactor's pressure can be far slower, and a surface far faster. The rates aren't checked against measurements, and an error of 10 kJ/mol changes one 8-fold at 300 °C. The methods share their entropies, whose error can be tenfold too, and isn't in the spread.", "200 °C": {"log10_of_the_rate_per_s": {"ωB97M-V": -35.5, "PBE0-D3(BJ)": -33.9, "r²SCAN-D4": -32.7, "ωB97M(2)": -36.8, "CCSD(T)": -36.5}, "spread_across_methods_in_powers_of_ten": 4.1, "in_ωB97M-V": {"set_by": "the products' parting", "ΔH_kJ_per_mol": 490, "log10_of_the_prefactor_of_exp(−ΔH/RT)_per_s": 18.5}}, "300 °C": {"log10_of_the_rate_per_s": {"ωB97M-V": -26.0, "PBE0-D3(BJ)": -24.7, "r²SCAN-D4": -23.7, "ωB97M(2)": -27.1, "CCSD(T)": -26.8}, "spread_across_methods_in_powers_of_ten": 3.4, "in_ωB97M-V": {"set_by": "the products' parting", "ΔH_kJ_per_mol": 488, "log10_of_the_prefactor_of_exp(−ΔH/RT)_per_s": 18.5}}, "400 °C": {"log10_of_the_rate_per_s": {"ωB97M-V": -19.4, "PBE0-D3(BJ)": -18.2, "r²SCAN-D4": -17.4, "ωB97M(2)": -20.3, "CCSD(T)": -20.0}, "spread_across_methods_in_powers_of_ten": 2.9, "in_ωB97M-V": {"set_by": "the products' parting", "ΔH_kJ_per_mol": 487, "log10_of_the_prefactor_of_exp(−ΔH/RT)_per_s": 18.4}}}, "species": [{"species": "HfCl3(Me-amd)", "name": "trichloro(N,N'-dimethylacetamidinato)hafnium", "formula": "C4H9Cl3HfN2", "spin": "singlet", "starts_relaxed": {"by the learned potential": 24, "by DFT, until clearly higher": 2}, "in_PBE0-D3(BJ)": {"bonds_to_the_centre": [{"ligand": "Cl", "count": 2, "distances_Å": {"Hf–Cl": 2.34}, "bond_order": 0.99, "relaxed_force_constant_N_per_m": 201, "ligand's_intrinsic_charge_e": -0.37}, {"ligand": "Cl", "count": 1, "distances_Å": {"Hf–Cl": 2.366}, "bond_order": 0.92, "relaxed_force_constant_N_per_m": 204, "ligand's_intrinsic_charge_e": -0.4}, {"ligand": "Me-amd", "count": 1, "binds": "by 2 of its 2 possible donor atoms", "distances_Å": {"Hf–N": [2.149, 2.191]}, "sum_of_those_bonds'_orders": 1.15, "ligand's_intrinsic_charge_e": -0.19}], "angles_degrees": {"Cl–Hf–Cl": [102, 103, 114], "Cl–Hf–N": [88, 93, 97, 118, 124, 148], "N–Hf–N": [61]}, "centre's_charge_e": {"intrinsic": 1.32, "Bader": 2.51}, "dipole_moment_D": 7.03, "highest_filled_level_eV": -6.98, "orbital_gap_eV": 5.48, "zero_point_energy_kJ_per_mol": 353.8, "entropy_at_298_K_J_per_mol_K": 538, "strongest_harmonic_infrared_bands_[cm⁻¹,km/mol]": [[1288, 124], [1437, 108], [1549, 185], [1604, 280], [3020, 137]], "atoms_Å": "Hf 0.000 0.000 0.000; Cl -0.106 1.505 1.789; Cl -0.067 -2.239 0.647; Cl -2.110 0.327 -1.020; C 3.379 0.072 0.638; N 2.180 0.150 -0.152; C 2.150 0.433 -1.438; C 3.337 0.697 -2.296; N 0.899 0.460 -1.897; C 0.570 0.745 -3.267; H 4.027 -0.751 0.321; H 3.102 -0.109 1.675; H 3.955 1.001 0.609; H 3.266 1.698 -2.725; H 4.267 0.612 -1.740; H 3.352 -0.008 -3.129; H 0.929 1.731 -3.580; H 0.985 -0.002 -3.952; H -0.512 0.732 -3.373"}}, {"species": "HfCl3", "name": "hafnium trichloride", "formula": "Cl3Hf", "spin": "doublet", "⟨S²⟩_in_ωB97M-V": 0.751, "starts_relaxed": {"by the learned potential": 16, "by DFT, until clearly higher": 5}, "in_PBE0-D3(BJ)": {"bonds_to_the_centre": [{"ligand": "Cl", "count": 3, "distances_Å": {"Hf–Cl": 2.307}, "bond_order": 1.06, "relaxed_force_constant_N_per_m": 251, "ligand's_intrinsic_charge_e": -0.33}], "angles_degrees": {"Cl–Hf–Cl": [120]}, "centre's_charge_e": {"intrinsic": 1.0, "Bader": 1.93}, "centre's_intrinsic_spin_population": 1.05, "dipole_moment_D": 0.0, "highest_filled_level_eV": -6.13, "orbital_gap_eV": 3.63, "zero_point_energy_kJ_per_mol": 8.3, "entropy_at_298_K_J_per_mol_K": 347, "strongest_harmonic_infrared_bands_[cm⁻¹,km/mol]": [[393, 173]], "atoms_Å": "Hf 0.000 0.000 0.000; Cl 0.525 -2.243 0.124; Cl -2.089 0.659 -0.722; Cl 1.567 1.585 0.594"}}, {"species": "Me-amd", "name": "the neutral radical of the N,N'-dimethylacetamidinato ligand", "formula": "C4H9N2", "smiles": "C[N]C(C)=NC", "spin": "doublet", "⟨S²⟩_in_ωB97M-V": 0.786}], "notes_on_the_results": {"doubts": ["The DFT code warned of Me-amd in CCSD(T) (reference not lowest), so that method's value is less sure."]}, "run_times": ["search over shapes, conformers and spins, with the learned potential OrbMol-v2, 3 runs (4 to 19 atoms): 13 to 122 s each on 4 vCPUs (AMD EPYC).", "PBE0-D3(BJ) relaxations and vibrations, in the DFT code (19 atoms): 789 s on 8 vCPUs (AMD EPYC).", "single points in four functionals, with PBE0's charges and bond orders, in the DFT code (19 atoms): 262 s on 8 vCPUs (AMD EPYC).", "PBE0-D3(BJ) relaxations and vibrations, in the DFT code, 2 runs (4 to 15 atoms): 69 to 500 s each on 4 vCPUs (AMD EPYC).", "single points in four functionals, with PBE0's charges and bond orders, in the DFT code, 2 runs (4 to 15 atoms): 68 to 69 s each on 4 vCPUs (AMD EPYC).", "PBE0 single points without and with spin–orbit coupling, in the DFT code (19 atoms): 22 s on 8 vCPUs (AMD EPYC).", "CCSD(T) in a triple-zeta basis, and MP2 in a quadruple-zeta one, in the DFT code (19 atoms): 30 s on one H200.", "PBE0 single points without and with spin–orbit coupling, in the DFT code, 2 runs (4 to 15 atoms): 28 to 29 s each on 4 vCPUs (AMD EPYC).", "CCSD(T) in a triple-zeta basis, and MP2 in a quadruple-zeta one, in the DFT code (4 atoms): 118 s on 8 vCPUs (AMD EPYC).", "CCSD(T) in a triple-zeta basis, and MP2 in a quadruple-zeta one, in the DFT code, 2 runs (15 atoms): 464 to 522 s each on 16 vCPUs (AMD EPYC).", "PBE0-D3(BJ) single points of the two unrelaxed fragments, in the DFT code (4 atoms): 12 s on 8 vCPUs (AMD EPYC)."]}